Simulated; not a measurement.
{"material": "amorphous Si₅₆Al₃₂Zr₁₂ oxide", "nominal_atomic_percent": {"Al": 11.27, "O": 64.79, "Si": 19.72, "Zr": 4.23}, "how_its_cells_were_made": "The learned potential PET-MAD-S 1.6 cooled 6 melts of about 100 atoms (starting temperature 4000 to 4500 K) at 88 to 99 K/ps, with its pressure corrected to DFT's, to 45% of their starting temperature, and then to 300 K in a few ps. VASP, in r²SCAN+rVV10 without spin, then relaxed each glass's atoms and volume at 0 K. Springs kept the hot anions from pairing. So fast a quench leaves more disorder than a real glass has, and the composition may really crystallise or unmix.", "cell": "Number 1 of 6. One cell's values scatter about the glass's.", "atoms_in_the_cell": {"Al": 12, "O": 66, "Si": 20, "Zr": 4}, "structure": {"method": "A learned potential's quench, last relaxed in r²SCAN+rVV10 by our DFT code.", "cubic_cell_side_angstrom": 11.164, "positions_angstrom": {"Al": [[2.75, 7.17, 8.54], [5.52, 3.58, 1.51], [9.62, 3.34, 8.66], [0.76, 1.37, 1.81], [8.17, 0.33, 9.1], [9.68, 1.44, 10.88], [10.6, 2.5, 5.8], [3.14, 2.82, 2.9], [1.65, 2.65, 10.9], [5.29, 7.84, 10.64], [3.78, 4.28, 7.21], [3.53, 9.99, 3.75]], "O": [[7.84, 9.94, 8.49], [8.7, 10.87, 5.44], [9.03, 8.63, 4.01], [6.58, 5.32, 7.34], [10.51, 4.5, 9.56], [8.62, 11.15, 10.85], [1.45, 6.3, 9.22], [3.0, 9.44, 2.21], [10.86, 6.42, 0.01], [2.13, 7.93, 7.09], [4.87, 2.32, 2.67], [6.1, 3.36, 11.06], [1.54, 4.35, 10.92], [0.02, 7.42, 2.5], [6.64, 1.18, 9.06], [7.87, 3.66, 9.13], [4.26, 2.81, 8.22], [2.28, 10.4, 5.02], [0.26, 3.83, 4.76], [2.39, 6.51, 2.14], [2.22, 4.52, 6.51], [8.07, 5.19, 0.13], [7.29, 1.76, 6.45], [2.78, 4.21, 3.92], [4.84, 11.03, 3.76], [4.96, 6.28, 5.48], [3.9, 0.05, 8.79], [0.46, 4.79, 2.43], [10.95, 9.21, 5.61], [4.12, 5.97, 8.0], [3.68, 8.37, 4.56], [7.04, 1.21, 3.87], [2.69, 10.49, 10.96], [10.81, 2.3, 2.7], [6.26, 7.93, 7.61], [6.38, 8.16, 4.38], [0.89, 10.84, 1.86], [6.01, 6.48, 9.72], [6.8, 4.25, 2.4], [4.2, 6.96, 0.43], [8.69, 2.69, 0.32], [8.61, 8.46, 6.49], [9.51, 1.55, 9.09], [7.84, 6.71, 2.73], [2.14, 1.96, 9.37], [5.24, 9.73, 10.66], [0.5, 1.15, 5.8], [2.27, 2.26, 1.42], [7.27, 5.11, 4.8], [4.87, 6.62, 2.91], [9.25, 2.18, 4.78], [4.04, 4.49, 1.59], [1.08, 8.65, 0.44], [0.18, 1.66, 0.13], [6.15, 0.52, 1.47], [9.26, 4.55, 3.28], [2.89, 1.24, 6.74], [7.31, 9.43, 2.36], [8.56, 7.42, 8.85], [5.12, 3.81, 6.1], [2.47, 1.58, 4.03], [10.06, 3.43, 7.07], [6.93, 8.14, 0.15], [1.28, 6.26, 4.54], [3.68, 8.46, 9.36], [9.51, 8.42, 0.65]], "Si": [[10.64, 3.77, 3.23], [7.66, 3.71, 10.82], [7.82, 8.47, 7.87], [1.03, 6.22, 2.85], [2.01, 0.87, 5.39], [5.76, 6.48, 8.16], [6.04, 5.1, 5.78], [4.96, 7.39, 4.31], [3.22, 1.47, 8.32], [8.06, 1.19, 5.11], [10.96, 7.81, 0.91], [1.93, 9.87, 1.11], [0.56, 5.36, 10.17], [5.74, 0.92, 2.97], [1.71, 4.65, 5.01], [7.64, 8.21, 3.34], [7.78, 5.15, 3.23], [3.82, 10.04, 9.91], [3.89, 6.1, 1.72], [9.34, 9.38, 5.4]], "Zr": [[7.07, 10.17, 0.6], [8.46, 6.99, 10.75], [1.56, 8.43, 5.41], [6.42, 2.67, 7.94]]}}, "density": {"method": "The volume that VASP's r²SCAN+rVV10 gave after the learned potential's quench.", "known_error": "It was 4% from the measured density (root mean square) in 45 oxide glasses and dense films.", "g_per_cm3": 2.75}, "thermal_conductivity": {"method": "Calculated by the harmonic theory of Allen and Feldman, in r²SCAN+rVV10 without spin, by our plane-wave PAW DFT code. That relaxed the cell's atoms again at its volume, to 0.003 eV/Å, and found its force constants by perturbation theory, at 500 eV and Γ. They were interpolated to 4×4×4 wavevectors, with the long-ranged forces of the Born charges. A mode's diffusivity sums its couplings to the others by the heat flux, and we gave that sum's delta function a Gaussian's standard deviation of 1.4 meV, which is four spacings of the lower half of the modes. The modes have Bose–Einstein statistics, and the structure is frozen at every temperature. Anharmonicity, the long free paths of sound waves, any electrons' heat and a film's interfaces are left out.", "known_error": "It usually reads low, and it failed its check on films. For about 55 bulk oxide glasses at room temperature, it gave a median 0.8 of the measured value, and 0.65 to 1.1 for eight in ten. About a quarter of those were measured as diffusivities, which we multiplied by our own heat capacities. For 19 oxide and nitride films the median was 0.8 too, but that range was 0.5 to 1.6, and it predicted the changes between one laboratory's films no better than assuming none. In–Zn and In–Ga–Zn oxides read 0.45 to 0.75, and no oxide of Hf or Zr could be checked. Other temperatures are nearly unchecked, and the cold values can be much lower still, as Si₃N₄'s was at 100 K.", "at_300_k_w_per_m_k": 0.93, "along_x_y_and_z_at_300_k_w_per_m_k": [0.924, 0.942, 0.923], "by_temperature_w_per_m_k": {"100 K": 0.47, "150 K": 0.649, "200 K": 0.773, "250 K": 0.862, "300 K": 0.93, "400 K": 1.02, "500 K": 1.08, "600 K": 1.12}}, "dielectric_response": {"method": "Perturbation theory in r²SCAN+rVV10 by our DFT code, on a shifted 2×2×2 mesh, with the ions' part from the harmonic modes at Γ. One soft mode can dominate that part in a cell.", "known_error": "These weren't themselves checked against measurements. In 356 oxide cells both constants were a median 2% above those of a method in VASP, whose static constant erred by about 25% against measured oxides. That one was 1.6 to 1.8 times too high for five of nine films with much La or Zr, and only 0.4 to 0.6 of the four highest measured constants, those of Nb₂O₅, SrTa₂O₆, LaLuO₃ and a bismuth borate.", "electronic_dielectric_constant": 2.53, "static_dielectric_constant": 6.56, "mean_born_charges_e": {"Al": 2.72, "O": -1.76, "Si": 3.32, "Zr": 4.28}}, "run_times": ["r²SCAN+rVV10 relaxation, perturbation theory with a field and Allen–Feldman sums in our DFT code (102 atoms): 424 s on 16 vCPUs (AMD EPYC)."]}